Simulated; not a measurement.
{"formula": "Ni5Ga6", "space_group": "Immm", "property": "plasma frequency and Fermi velocity", "method": {"name": "r²SCAN", "program": "The DFT code and BoltzTraP2 26.3.1", "known_error": "In our tests on 28 metals, its plasma frequencies missed the measured ones by 13% in the median and were mostly too high, most of all in the magnets Fe and FeSn, at 1.7 and 2.6 times the measured."}, "notes": ["BoltzTraP2 interpolated the bands from 1734 irreducible k-points. The sums over the Fermi surface are at 300 K, without spin–orbit coupling. The plasma frequency is Drude's, unscreened. All electrons are taken to have one mean free path λ, which isn't calculated. Correlations that make electrons heavier are left out."], "structure": {"cell": {"a": 4.003, "b": 5.833, "c": 11.893}, "sites": [["Ni", "2a", 0, 0, 0], ["Ni", "4i", 0, 0, 0.3257], ["Ni", "4j", 0.5, 0, 0.1661], ["Ga", "4h", 0, 0.2311, 0.5], ["Ga", "8l", 0, 0.2592, 0.1602]], "relaxed_in": "r²SCAN", "starting_structure": "a calculated one from the Alexandria database"}, "values": {"plasma_frequency_eV": 4.81, "rms_fermi_velocity_1e5_m_per_s": 5.34, "resistivity_times_mean_free_path_1e-16_ohm_m2": 12.1, "lowest_plasma_frequency_eV": 4.06, "highest_plasma_frequency_eV": 5.16, "resistivity_times_mean_free_path_along_best_axis_1e-16_ohm_m2": 10.8, "resistivity_times_mean_free_path_along_worst_axis_1e-16_ohm_m2": 15.5}, "ground_state": {"method": "r²SCAN", "program": "dft", "energy_above_hull_meV_per_atom": 43, "magnetic_order": "none"}, "notes_on_the_results": {"notes": ["The plasma frequency is 5.16 eV along a, 5.12 along b and 4.06 along c, with a root mean square of 4.81. On their own k-mesh, these sums have 0.39 states per eV and atom at the Fermi level.", "The resistivity times λ is 10.8 × 10⁻¹⁶ Ω m² along b, 11.0 along a and 15.5 along c, with a harmonic mean of 12.1."]}, "run_times": {"this_property": ["r²SCAN single point with band energies, 8 runs (11 atoms, 320 k-points): from 9 s (bands at 98 k-points) to 23 s (bands at 867 k-points) on 16 vCPUs (AMD EPYC), summing to 2.4 min.", "BoltzTraP2, band interpolation and Boltzmann transport, 4 runs (11 atoms, 7 bands): from 6 s (98 irreducible k-points) to 18 s (1,734 irreducible k-points) on 4 vCPUs (AMD EPYC), summing to 40 s.", "Together these used 41 vCPU-minutes."]}}